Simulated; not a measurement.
{"formula": "In2Ge2O7", "space_group": "C2/m", "property": "surface energy and band edges", "of": {"face": "(1 1 1)", "termination": "O, with InO at 1.42 Å beneath it as cut"}, "method": {"name": "r²SCAN on a slab", "program": "dft"}, "notes": ["The cut isn't flat, but goes round some atoms.", "The cut breaks 13.8 In–O (2.13 to 2.18 Å) bonds per nm², for the two new faces together.", "The slab is bare and stoichiometric. A learned potential (PET-OMat) chose its cut and starting positions, from which r²SCAN relaxed it, with its middle held.", "The remaining notes are on the crystal's structure and ground state.", "The gap in r²SCAN is typically 20 to 30% too narrow, by our tests."], "caution": "Some of these results are doubtful; see the notes after them.", "values": {"surface_energy_J_per_m2": null, "ionisation_energy_eV": null, "electron_affinity_eV": null}, "structure": {"cell": {"a": 6.7, "b": 8.825, "c": 4.944, "beta": 102.47}, "sites": [["In", "4g", 0, 0.3072, 0], ["Ge", "4i", 0.2338, 0, 0.407], ["O", "2c", 0, 0, 0.5], ["O", "4i", 0.4087, 0, 0.7269], ["O", "8j", 0.2399, 0.1654, 0.2116]], "relaxed_in": "r²SCAN", "starting_structure": "a measured one from the Crystallography Open Database", "slab": {"atoms": 66, "thickness_A": 19.7, "surface_cell": {"a": 5.54, "b": 7.89, "gamma": 83.9}}}, "ground_state": {"method": "r²SCAN", "program": "dft", "energy_above_hull_meV_per_atom": 0, "magnetic_order": "none"}, "notes_on_the_results": {"notes": ["More than 3.5 Å below the face, neighbouring atoms move 0.5 Å against each other as the slab relaxes, so it may no longer be a piece of this crystal. So its figures are unreliable, and none is given as a value."], "on_the_method": {"known_error": "None applies, since it gives no value."}}, "run_times": {"this_property": ["The learned potential PET-OMat, first guess at the structure, which DFT may not use (11 atoms): 18 s on 4 vCPUs (AMD EPYC).", "The learned potential PET-OMat, screening and relaxations of candidate slabs, 3 runs (at most 128 atoms): from 67 s (1 face) to 11 min (14 faces) on 16 vCPUs (AMD EPYC), summing to 15 min.", "r²SCAN relaxation in a fixed cell, 8 runs (cell with vacuum): from 22 s (22 atoms, 12 k-points, 4 steps) to 5.5 min (66 atoms, 9 k-points, 18 steps) on 16 vCPUs, summing to 20 min.", "r²SCAN single point, 7 runs: from 4 s (11 atoms, 90 k-points) to 21 s (33 atoms, 15 k-points, cell with vacuum) on 4 vCPUs (AMD EPYC), summing to 77 s.", "r²SCAN single point, 7 runs (cell with vacuum): from 9 s (44 atoms, 6 k-points) to 73 s (66 atoms, 12 k-points) on 16 vCPUs, summing to 3.7 min.", "r²SCAN single point with band energies, 4 runs (cell with vacuum): from 23 s (33 atoms, 20 k-points, bands at 38 k-points) to 95 s (66 atoms, 12 k-points, bands at 29 k-points) on 16 vCPUs (AMD EPYC), summing to 4.2 min.", "r²SCAN single point with band energies, 2 runs (11 atoms, bands at 1 k-point): 3 s (54 k-points) and 4 s (75 k-points) on 4 vCPUs (AMD EPYC).", "HSE06 single point with band energies (11 atoms, 75 k-points, bands at 2 k-points): 47 s on 16 vCPUs (Intel Xeon).", "HSE06 single point, 3 runs (cell with vacuum): from 70 s (22 atoms, 9 k-points) to 7.8 min (44 atoms, 6 k-points) on 16 vCPUs (AMD EPYC), summing to 11 min.", "Together these used 14 vCPU-hours.", "These runs were for 4 cuts of its faces together."]}}